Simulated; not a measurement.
{"formula": "Ag2Cr3TaS8", "space_group": "Pmna", "property": "refractive index and optical absorption", "method": {"name": "r²SCAN by independent particles, moved to HSE06's gap, without excitons, local fields, phonons or spin–orbit coupling", "program": "dft", "known_error": "We have no test on magnets, and in our tests on 54 other crystals with direct gaps over 1.2 eV, it missed the refractive index measured below the gap by 3% on average."}, "notes": ["In a magnet one shift for all transitions is crude, and those within an ion's own shell, which colour many such crystals, are missing.", "HSE06 can open a false gap in a magnetic chalcogenide, pnictide or intermetallic compound of V, Cr, Fe, Co or Ni that is really a metal, or make a real gap far too wide: in one of our tests three times the measured one.", "The onsets share the error of HSE06's gap. In our tests on 44 magnetic insulators of 3d metals, HSE06 missed the measured gap, mostly an edge of absorption, by 0.7 eV on average, and was usually too wide.", "The remaining notes are on the crystal's structure and ground state.", "r²SCAN can choose the wrong magnetic order, or give one to a crystal that really has none."], "caution": "The crystal's structure or ground state is in some doubt; see the notes after the results.", "structure": {"cell": {"a": 7.307, "b": 7.203, "c": 10.254}, "sites": [["Ag", "4h", 0, 0.2312, 0.373], ["Cr", "2a", 0, 0, 0], ["Cr", "4g", 0.25, 0.7431, 0.25], ["Ta", "2d", 0, 0.5, 0], ["S", "4h", 0, 0.0405, 0.7662], ["S", "4h", 0, 0.4838, 0.7615], ["S", "8i", 0.2269, 0.2488, 0.9874]], "relaxed_in": "r²SCAN", "starting_structure": "a calculated one from the Materials Project"}, "values": {"refractive_index_at_long_wavelengths": 3.28, "electronic_permittivity": 10.8, "refractive_index_at_589_nm": 3.43, "refractive_index_at_589_nm_by_polarisation": {"along a": 3.41, "along b": 3.41, "along c": 3.5}, "birefringence_at_long_wavelengths": 0.069, "birefringence_at_589_nm": 0.084, "abbe_number": null, "onset_of_direct_absorption_at_1_per_μm_eV": 1.07, "onset_above_band_gap_eV": 0.14, "onset_of_direct_absorption_at_10_per_μm_eV": 1.69, "direct_absorption_at_589_nm_per_μm": 22, "efficiency_of_an_ideal_solar_cell_0.5_μm_thick_by_direct_absorption_percent": 27.5}, "ground_state": {"method": "r²SCAN", "program": "dft", "energy_above_hull_meV_per_atom": 0, "magnetic_order": "antiferromagnetic"}, "notes_on_the_results": {"notes": ["Every transition is moved up by 0.46 eV, which makes the least direct gap 0.94 eV, as in HSE06. That is also its band gap.", "The transition across r²SCAN's least direct gap is weak: its Kane energy 2|p|²/m is 0.12 eV, as a mean over polarisations (0.00 along a, 0.37 along b and 0.00 along c). The first transition at that point whose mean Kane energy is 1 eV or more lies 0.87 eV higher.", "Some polarisation reaches 1 per μm at 0.98 eV, and at 1.14 eV all of them do, a spread of 0.16 eV. By axis, it is first reached at 1.14 eV along a, 0.98 eV along b and 1.09 eV along c.", "Up to 8 eV, the mean ε₂, smoothed by 0.1 eV, has peaks of 11 at 3.2 eV and 8.0 at 4.4 eV.", "Light of 589 nm lies above the direct gap, so the index there is the real part of a complex one, which we haven't tested and which can change fast with the wavelength. The mean index doesn't rise from 656 nm to 486, where it is 3.59 and 3.41, so it has no Abbe number.", "Sunlight (AM1.5G) offers 51.5 mA/cm² above the band gap of 0.94 eV, of which a film 500 nm thick on a mirror, with no reflection at its front, absorbs 46.2. With only the radiative loss of a perfect absorber with that gap, a film's efficiency would be 27.5%.", "The remaining notes are on the crystal's structure and ground state.", "The crystal's relaxation began in space group P222_1 with 28 atoms in the primitive cell, and ended within 0.03 Å of the higher symmetry of space group Pmna.", "Without a U, the gap in r²SCAN of a compound with moments on an open d shell can be several times too narrow."]}, "run_times": {"this_property": ["HSE06 single point with band energies (56 atoms, 4 k-points, bands at 6 k-points, spin-polarised): 4.5 min on 32 vCPUs (Intel Xeon).", "PBEsol+U single point (56 atoms, 4 k-points, spin-polarised): 37 s on 4 vCPUs (Intel Xeon).", "HSE06 single point (56 atoms, 4 k-points, spin-polarised): 1.9 min on 32 vCPUs (Intel Xeon).", "r²SCAN single point with independent-particle optics (56 atoms, 36 k-points, 18-point k-mesh for the optics, 570 bands, k·p interpolation between the k-points, spin-polarised): 8.0 min on 16 vCPUs (Intel Xeon).", "r²SCAN single point with independent-particle optics (56 atoms, 36 k-points, 1 k-point for the optics, 146 empty bands, spin-polarised): 6.0 min on 16 vCPUs (AMD EPYC).", "Together these used 7.2 vCPU-hours."]}}